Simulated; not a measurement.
{"formula": "Hf4AuZnN2", "space_group": "P-6m2", "property": "Bader charges", "method": {"name": "r²SCAN, with Bader's analysis of the density", "program": "our DFT code", "known_error": "In our tests on over 100 crystals, our DFT code's and VASP's mean charges of an element differed by 0.01 e in the median, and by about 0.3 e at most, in perchlorates, where our DFT code's match a calculation with all the electrons."}, "notes": ["Sites are numbered by element in the order of the structure's list, and are given only where an element's atoms differ by 0.05 e or more.", "A Bader charge is not an oxidation state: in a salt it's usually smaller, and in an alloy it also counts how the atoms share the space.", "Our own script averages the atoms' charges, and gives any maximum of the density on a bond between two like atoms of a non-metal or metalloid to those atoms.", "Electrons between the atoms, as in an electride, count as an atom's unless the density has a maximum there.", "The values leave out spin–orbit coupling."], "structure": {"cell": {"a": 3.234, "c": 13.858}, "sites": [["Hf", "2g", 0, 0, 0.3407], ["Hf", "2h", "1/3", "2/3", 0.1616], ["Au", "1a", 0, 0, 0], ["Zn", "1d", "1/3", "2/3", 0.5], ["N", "2i", "2/3", "1/3", 0.2511]], "relaxed_in": "r²SCAN", "starting_structure": "a calculated one from the Open Quantum Materials Database"}, "values": {"mean_charges_e": {"Hf": 1.66, "Au": -1.49, "Zn": -1.11, "N": -2.02}, "charges_of_unlike_sites_e": {"Hf1": 1.55, "Hf2": 1.77}, "mean_basin_volumes_Å3": {"Hf": 13.6, "Au": 25.2, "Zn": 22.0, "N": 11.9}}, "ground_state": {"method": "r²SCAN", "program": "our DFT code", "energy_above_hull_meV_per_atom": 103, "magnetic_order": "none"}, "run_times": {"this_property": ["Our DFT code, r²SCAN single point with Bader charges (8 atoms, 900 k-points): 1.7 min on 4 vCPUs (Intel Xeon)."]}}